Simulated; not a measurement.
{"series": "Responses to fields and strains: Al0.75Sc0.25N with n Mg on cation sites and n Hf on cation sites, in a cell of 48 formula units, stress-free", "what_changes": "the number n", "about": "These values are gathered from the members' own records, and the series may have further members that aren't given here. A pair of members is compared in the methods that have both. The methods disagree on it if two put it in opposite orders, each by more than any stated margin, and it's otherwise too close to tell if one is within that margin. Signs are counted likewise. A percentage is null where the mean size is within the margin. Agreement between methods doesn't show that they're right.", "quantities": [{"quantity": "the wurtzite phase's static permittivity along c", "methods_and_checks": ["DFT, for one domain at 0 K, from structures that the learned potential PET-MAD proposed. Each functional has its own relaxations. Against measurements, the static permittivity of stress-free cells in r²SCAN+rVV10 had errors of −35 to +15% (9 values) in AlN and its alloys."], "members": [{"member": "n = 0 (Al36Sc12N48)", "r²SCAN+rVV10": 11.97, "r²SCAN": 11.98, "PBEsol": 12.8, "LDA": 12.58, "HSE06": 11.86}, {"member": "n = 1 (Al34Sc12HfMgN48)", "r²SCAN+rVV10": 12.23, "r²SCAN": 12.24, "PBEsol": 13.09, "LDA": 12.88, "HSE06": 12.12}, {"member": "n = 2 (Al32Sc12Hf2Mg2N48)", "r²SCAN+rVV10": 12.63, "r²SCAN": 12.64, "PBEsol": 13.58, "LDA": 13.38, "HSE06": 12.53}, {"member": "n = 4 (Al28Sc12Hf4Mg4N48)", "r²SCAN+rVV10": 13.66, "r²SCAN": 13.6, "PBEsol": 14.89, "LDA": 14.78, "HSE06": 13.58}], "agreement": {"margin": 0.05, "all methods": {"on_each_member's_sign": {"agree": 4, "disagree": 0}, "on_each_pair's_order": {"agree": 6, "disagree": 0}}, "r²SCAN against r²SCAN+rVV10": {"on_each_member's_sign": {"agree": 4, "disagree": 0}, "on_each_pair's_order": {"agree": 6, "disagree": 0}, "mean_difference": -0.0075, "mean_absolute_difference_as_percent_of_the_mean_size": 0.2, "mean_absolute_difference_in_changes_between_members_as_percent_of_their_mean_size": 3.8}, "PBEsol against r²SCAN+rVV10": {"on_each_member's_sign": {"agree": 4, "disagree": 0}, "on_each_pair's_order": {"agree": 6, "disagree": 0}, "mean_difference": 0.967, "mean_absolute_difference_as_percent_of_the_mean_size": 7.7, "mean_absolute_difference_in_changes_between_members_as_percent_of_their_mean_size": 23.6}, "LDA against r²SCAN+rVV10": {"on_each_member's_sign": {"agree": 4, "disagree": 0}, "on_each_pair's_order": {"agree": 6, "disagree": 0}, "mean_difference": 0.782, "mean_absolute_difference_as_percent_of_the_mean_size": 6.2, "mean_absolute_difference_in_changes_between_members_as_percent_of_their_mean_size": 29.8}, "HSE06 against r²SCAN+rVV10": {"on_each_member's_sign": {"agree": 4, "disagree": 0}, "on_each_pair's_order": {"agree": 6, "disagree": 0}, "mean_difference": -0.1, "mean_absolute_difference_as_percent_of_the_mean_size": 0.8, "mean_absolute_difference_in_changes_between_members_as_percent_of_their_mean_size": 1.8}}}, {"quantity": "the wurtzite phase's e33, in C/m²", "methods_and_checks": ["DFT, for one domain at 0 K, from structures that the learned potential PET-MAD proposed. Each functional has its own relaxations. Against measurements, the constants e of stress-free cells in r²SCAN+rVV10 had errors of −13 to +24% (14 values) in AlN and its alloys."], "members": [{"member": "n = 0 (Al36Sc12N48)", "r²SCAN+rVV10": 2.25, "r²SCAN": 2.17, "PBEsol": 2.36, "LDA": 2.49, "HSE06": 2.27}, {"member": "n = 1 (Al34Sc12HfMgN48)", "r²SCAN+rVV10": 2.27, "r²SCAN": 2.19, "PBEsol": 2.39, "LDA": 2.52, "HSE06": 2.28}, {"member": "n = 2 (Al32Sc12Hf2Mg2N48)", "r²SCAN+rVV10": 2.39, "r²SCAN": 2.3, "PBEsol": 2.55, "LDA": 2.69, "HSE06": 2.41}, {"member": "n = 4 (Al28Sc12Hf4Mg4N48)", "r²SCAN+rVV10": 2.73, "r²SCAN": 2.61, "PBEsol": 2.97, "LDA": 3.16, "HSE06": 2.75}], "agreement": {"margin": 0.015, "all methods": {"on_each_member's_sign": {"agree": 4, "disagree": 0}, "on_each_pair's_order": {"agree": 5, "disagree": 0, "too_close_to_tell": 1}}, "r²SCAN against r²SCAN+rVV10": {"on_each_member's_sign": {"agree": 4, "disagree": 0}, "on_each_pair's_order": {"agree": 6, "disagree": 0}, "mean_difference": -0.0925, "mean_absolute_difference_as_percent_of_the_mean_size": 3.8, "mean_absolute_difference_in_changes_between_members_as_percent_of_their_mean_size": 8.3}, "PBEsol against r²SCAN+rVV10": {"on_each_member's_sign": {"agree": 4, "disagree": 0}, "on_each_pair's_order": {"agree": 6, "disagree": 0}, "mean_difference": 0.157, "mean_absolute_difference_as_percent_of_the_mean_size": 6.5, "mean_absolute_difference_in_changes_between_members_as_percent_of_their_mean_size": 27.6}, "LDA against r²SCAN+rVV10": {"on_each_member's_sign": {"agree": 4, "disagree": 0}, "on_each_pair's_order": {"agree": 6, "disagree": 0}, "mean_difference": 0.305, "mean_absolute_difference_as_percent_of_the_mean_size": 12.7, "mean_absolute_difference_in_changes_between_members_as_percent_of_their_mean_size": 39.7}, "HSE06 against r²SCAN+rVV10": {"on_each_member's_sign": {"agree": 4, "disagree": 0}, "on_each_pair's_order": {"agree": 5, "disagree": 0, "too_close_to_tell": 1}, "mean_difference": 0.0175, "mean_absolute_difference_as_percent_of_the_mean_size": 0.7, "mean_absolute_difference_in_changes_between_members_as_percent_of_their_mean_size": 1.9}}}, {"quantity": "the wurtzite phase's d33 with its plane clamped, in pm/V", "methods_and_checks": ["DFT, for one domain at 0 K, from structures that the learned potential PET-MAD proposed. Each functional has its own relaxations. Against measurements, the constants d of stress-free cells in r²SCAN+rVV10 had errors of −22 to +28% (9 values) in AlN and its alloys."], "members": [{"member": "n = 0 (Al36Sc12N48)", "r²SCAN+rVV10": 9.06, "r²SCAN": 8.66, "PBEsol": 10.55, "LDA": 10.84, "HSE06": 9.2}, {"member": "n = 1 (Al34Sc12HfMgN48)", "r²SCAN+rVV10": 9.38, "r²SCAN": 8.98, "PBEsol": 11.04, "LDA": 11.35, "HSE06": 9.54}, {"member": "n = 2 (Al32Sc12Hf2Mg2N48)", "r²SCAN+rVV10": 10.62, "r²SCAN": 10.1, "PBEsol": 12.73, "LDA": 13.18, "HSE06": 10.81}, {"member": "n = 4 (Al28Sc12Hf4Mg4N48)", "r²SCAN+rVV10": 14.41, "r²SCAN": 13.46, "PBEsol": 18.28, "LDA": 19.43, "HSE06": 14.69}], "agreement": {"margin": 0.05, "all methods": {"on_each_member's_sign": {"agree": 4, "disagree": 0}, "on_each_pair's_order": {"agree": 6, "disagree": 0}}, "r²SCAN against r²SCAN+rVV10": {"on_each_member's_sign": {"agree": 4, "disagree": 0}, "on_each_pair's_order": {"agree": 6, "disagree": 0}, "mean_difference": -0.567, "mean_absolute_difference_as_percent_of_the_mean_size": 5.2, "mean_absolute_difference_in_changes_between_members_as_percent_of_their_mean_size": 10.2}, "PBEsol against r²SCAN+rVV10": {"on_each_member's_sign": {"agree": 4, "disagree": 0}, "on_each_pair's_order": {"agree": 6, "disagree": 0}, "mean_difference": 2.28, "mean_absolute_difference_as_percent_of_the_mean_size": 21.0, "mean_absolute_difference_in_changes_between_members_as_percent_of_their_mean_size": 43.9}, "LDA against r²SCAN+rVV10": {"on_each_member's_sign": {"agree": 4, "disagree": 0}, "on_each_pair's_order": {"agree": 6, "disagree": 0}, "mean_difference": 2.83, "mean_absolute_difference_as_percent_of_the_mean_size": 26.1, "mean_absolute_difference_in_changes_between_members_as_percent_of_their_mean_size": 59.6}, "HSE06 against r²SCAN+rVV10": {"on_each_member's_sign": {"agree": 4, "disagree": 0}, "on_each_pair's_order": {"agree": 6, "disagree": 0}, "mean_difference": 0.192, "mean_absolute_difference_as_percent_of_the_mean_size": 1.8, "mean_absolute_difference_in_changes_between_members_as_percent_of_their_mean_size": 2.6}}}, {"quantity": "the wurtzite phase's thickness coupling kt², in %", "methods_and_checks": ["DFT, for one domain at 0 K, from structures that the learned potential PET-MAD proposed. Each functional has its own relaxations. Against measurements, the coupling of stress-free cells in r²SCAN+rVV10 had errors of −4 to +94% (7 values) in AlN and its alloys."], "members": [{"member": "n = 0 (Al36Sc12N48)", "r²SCAN+rVV10": 16.1, "r²SCAN": 15.0, "PBEsol": 18.0, "LDA": 19.5, "HSE06": 16.6}, {"member": "n = 1 (Al34Sc12HfMgN48)", "r²SCAN+rVV10": 16.4, "r²SCAN": 15.3, "PBEsol": 18.6, "LDA": 20.1, "HSE06": 16.9}, {"member": "n = 2 (Al32Sc12Hf2Mg2N48)", "r²SCAN+rVV10": 18.5, "r²SCAN": 17.2, "PBEsol": 21.2, "LDA": 23.0, "HSE06": 19.0}, {"member": "n = 4 (Al28Sc12Hf4Mg4N48)", "r²SCAN+rVV10": 24.6, "r²SCAN": 22.6, "PBEsol": 29.2, "LDA": 31.9, "HSE06": 25.1}], "agreement": {"margin": 0.15, "all methods": {"on_each_member's_sign": {"agree": 4, "disagree": 0}, "on_each_pair's_order": {"agree": 6, "disagree": 0}}, "r²SCAN against r²SCAN+rVV10": {"on_each_member's_sign": {"agree": 4, "disagree": 0}, "on_each_pair's_order": {"agree": 6, "disagree": 0}, "mean_difference": -1.38, "mean_absolute_difference_as_percent_of_the_mean_size": 7.3, "mean_absolute_difference_in_changes_between_members_as_percent_of_their_mean_size": 10.5}, "PBEsol against r²SCAN+rVV10": {"on_each_member's_sign": {"agree": 4, "disagree": 0}, "on_each_pair's_order": {"agree": 6, "disagree": 0}, "mean_difference": 2.85, "mean_absolute_difference_as_percent_of_the_mean_size": 15.1, "mean_absolute_difference_in_changes_between_members_as_percent_of_their_mean_size": 31.2}, "LDA against r²SCAN+rVV10": {"on_each_member's_sign": {"agree": 4, "disagree": 0}, "on_each_pair's_order": {"agree": 6, "disagree": 0}, "mean_difference": 4.72, "mean_absolute_difference_as_percent_of_the_mean_size": 25.0, "mean_absolute_difference_in_changes_between_members_as_percent_of_their_mean_size": 45.3}, "HSE06 against r²SCAN+rVV10": {"on_each_member's_sign": {"agree": 4, "disagree": 0}, "on_each_pair's_order": {"agree": 6, "disagree": 0}, "mean_difference": 0.5, "mean_absolute_difference_as_percent_of_the_mean_size": 2.6, "mean_absolute_difference_in_changes_between_members_as_percent_of_their_mean_size": 0.0}}}, {"quantity": "the wurtzite phase's C33, in GPa", "methods_and_checks": ["DFT, for one domain at 0 K, from structures that the learned potential PET-MAD proposed. Each functional has its own relaxations. Against measurements, the stiffness of stress-free cells in r²SCAN+rVV10 had errors of −16 to +14% (19 values) in AlN and its alloys."], "members": [{"member": "n = 0 (Al36Sc12N48)", "r²SCAN+rVV10": 248.0, "r²SCAN": 251.0, "PBEsol": 224.0, "LDA": 230.0, "HSE06": 246.0}, {"member": "n = 1 (Al34Sc12HfMgN48)", "r²SCAN+rVV10": 242.0, "r²SCAN": 244.0, "PBEsol": 217.0, "LDA": 222.0, "HSE06": 239.0}, {"member": "n = 2 (Al32Sc12Hf2Mg2N48)", "r²SCAN+rVV10": 225.0, "r²SCAN": 228.0, "PBEsol": 200.0, "LDA": 204.0, "HSE06": 223.0}, {"member": "n = 4 (Al28Sc12Hf4Mg4N48)", "r²SCAN+rVV10": 190.0, "r²SCAN": 194.0, "PBEsol": 163.0, "LDA": 163.0, "HSE06": 187.0}], "agreement": {"margin": 1.5, "all methods": {"on_each_member's_sign": {"agree": 4, "disagree": 0}, "on_each_pair's_order": {"agree": 6, "disagree": 0}}, "r²SCAN against r²SCAN+rVV10": {"on_each_member's_sign": {"agree": 4, "disagree": 0}, "on_each_pair's_order": {"agree": 6, "disagree": 0}, "mean_difference": 3.0, "mean_absolute_difference_as_percent_of_the_mean_size": 1.3, "mean_absolute_difference_in_changes_between_members_as_percent_of_their_mean_size": 3.1}, "PBEsol against r²SCAN+rVV10": {"on_each_member's_sign": {"agree": 4, "disagree": 0}, "on_each_pair's_order": {"agree": 6, "disagree": 0}, "mean_difference": -25.2, "mean_absolute_difference_as_percent_of_the_mean_size": 11.2, "mean_absolute_difference_in_changes_between_members_as_percent_of_their_mean_size": 4.7}, "LDA against r²SCAN+rVV10": {"on_each_member's_sign": {"agree": 4, "disagree": 0}, "on_each_pair's_order": {"agree": 6, "disagree": 0}, "mean_difference": -21.5, "mean_absolute_difference_as_percent_of_the_mean_size": 9.5, "mean_absolute_difference_in_changes_between_members_as_percent_of_their_mean_size": 14.7}, "HSE06 against r²SCAN+rVV10": {"on_each_member's_sign": {"agree": 4, "disagree": 0}, "on_each_pair's_order": {"agree": 6, "disagree": 0}, "mean_difference": -2.5, "mean_absolute_difference_as_percent_of_the_mean_size": 1.1, "mean_absolute_difference_in_changes_between_members_as_percent_of_their_mean_size": 2.1}}}]}